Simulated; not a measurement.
{"formula": "LiCuHfSeS2", "space_group": "Cmcm", "property": "effective masses", "method": {"name": "r²SCAN without spin–orbit coupling or phonons, as the bare bands' conductivity masses, averaged over each edge's carriers at 300 K", "program": "The DFT code and BoltzTraP2 26.3.1"}, "notes": ["A carrier's mass is the harmonic mean over directions.", "The distance to the next band is the least at one k-point, among the states within 0.1 eV of the edge.", "Coordinates of k are in the reciprocal axes of the conventional cell.", "The remaining notes are on the crystal's structure and ground state.", "r²SCAN puts Cu's and Ag's filled d levels too high, so such a compound's gap is typically 0.6 to 1.1 eV too narrow, and can close."], "caution": "Some of these results are doubtful; see the notes after them.", "structure": {"cell": {"a": 3.653, "b": 12.549, "c": 9.929}, "sites": [["Li", "4c", 0, 0.2255, 0.25], ["Cu", "4c", 0, 0.5273, 0.25], ["Hf", "4a", 0, 0, 0], ["Se", "4c", 0, 0.9009, 0.25], ["S", "8f", 0, 0.3681, 0.566]], "relaxed_in": "r²SCAN", "starting_structure": "a calculated one from the Open Quantum Materials Database"}, "values": {"electron_mass_mₑ": 0.61, "electron_masses_by_direction_mₑ": {"along a": 0.24, "along c": 2.6, "along b": 3.0}, "electron_density_of_states_mass_mₑ": 0.99, "effective_density_of_conduction_states_at_300_K_per_cm3": 2.5e+19, "conduction_bottom_at": "zone-boundary point k = (0, 1, 0)", "distance_to_the_next_conduction_band_eV": 0.0, "hole_mass_mₑ": 0.51, "hole_masses_by_direction_mₑ": {"along a": 0.22, "along c": 0.79, "along b": 8.6}, "hole_density_of_states_mass_mₑ": 1.0, "effective_density_of_valence_states_at_300_K_per_cm3": 2.5e+19, "valence_top_at": "zone-boundary point k = (0, 1, 0)", "distance_to_the_next_valence_band_eV": 0.25}, "ground_state": {"method": "r²SCAN", "program": "dft", "energy_above_hull_meV_per_atom": 43, "magnetic_order": "none"}, "notes_on_the_results": {"notes": ["The gap of these bands, 0.57 eV, is well under HSE06's with spin–orbit coupling, 1.05, so a light band's mass is probably too light."], "on_the_method": {"known_error": "These bands' gap is far from HSE06's, which our tests don't cover, and a light band's mass can then be off by a factor of two or more."}}, "run_times": {"this_property": ["r²SCAN single point with band energies, 6 runs (12 atoms, 120 k-points): from 10 s (bands at 66 k-points) to 26 s (bands at 183 k-points) on 16 vCPUs (Intel Xeon), summing to 1.8 min.", "BoltzTraP2, band interpolation and Boltzmann transport (12 atoms, 4 bands, 679 irreducible k-points): 22 s on 4 vCPUs (Intel Xeon).", "Together these used 31 vCPU-minutes."]}}